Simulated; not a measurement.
{"material": "amorphous SiO₂/largely crystalline HfO₂ with an oxide layer of Hg, at 10.9×10¹⁴ cations/cm²", "family": "thinner and thicker dipole layers between amorphous silica and largely crystalline hafnia", "design": {"dopant": "Hg", "codopant": null, "share": 50, "cations": 12}, "added_cations_1e14_per_cm2": {"Hg": 10.88}, "method": "Learned potentials made this structure. NEP89 quenched the two films, and PET-MAD relaxed them, and then, with every mass set to 25 u, melted the middle of the stack at 5000 K, held it at 3200 K for 4.5 ps, cooled it to 1400 K in 9 ps and then to 100 K, and relaxed it. r²SCAN at 500 eV (PAW, Γ point, dipole correction) then relaxed it for up to 12 steps, towards 0.12 eV/Å. Atoms tagged 0 stayed where the potentials put them, and those tagged 2 moved as one body. The undoped stacks' and crystalline oxides' values were calculated beforehand in the DFT code, with the same PAW files. A threshold shift is the vacuum step of a blank, which is the same stack with a layer of HfO₂, less this stack's. The blank's layer has as many cations as this one. What HSE06 adds to the blank is taken from a blank with eight. No cell was tested for whether bonds still join the silica to the hafnia.", "check_against_measurements": "At this dose the method failed its check. With La, Al and Y, mean shifts from the blank were 0.37 V off, where predicting no shift gives 0.29, though the three came out in the measured order. From the stack with no layer, which wasn't the check's zero, they were 0.20 V off. The measured values were interpolated or scaled from other doses, and the other elements and quantities are unchecked at this one. No measured shift was compared for Hg.", "limits": "There is no silicon channel, gate metal or fixed charge, and the layer was put at the interface by hand. The potentials have no explicit long-range electrostatics. PET-MAD's energies favour large dipoles more than r²SCAN's do, so it probably exaggerates differences between layers. The slab's free faces can set its gap. The melt's height is fixed by an assumed volume for each oxide, which the added thickness mostly repeats.", "note": "This is one small glass. Its step scatters from glass to glass by 0.6 to 1.2 V, depending on the layer, so only the mean of many is a prediction. A state's shares are as the DFT code divides it among the atoms, and another division would give other shares.", "zero_of_the_shifts": "The blank only adds HfO₂ to HfO₂, which should shift nothing, yet its vacuum step lies 0.41 ± 0.05 V from that of the stack with no layer, for an unknown cause. So the zero of these shifts is unsure by about that much, and those from the blank were mostly more negative than the measured ones.", "r2SCAN": {"vacuum_step_hafnia_less_silica_eV": -1.015, "slab_gap_eV": 1.57, "highest_filled_state_shares": {"O": 0.93, "Si": 0.0, "Hf": 0.04, "Hg": 0.03}, "lowest_empty_state_shares": {"O": 0.5, "Si": 0.01, "Hf": 0.03, "Hg": 0.47}, "threshold_shift_V": -0.817, "largest_force_left_eV_per_angstrom": 0.702, "dopants": {"Hg": {"effective_coordination_number": 2.39, "oxygen_bond_angstrom": 2.067, "share_of_its_oxygens_on_Si": 0.26, "share_of_its_oxygens_on_Hf": 0.61}}, "Si_O_Si_bridges": 45, "oxygens_on_one_Si": 6, "O_O_bonds": 0}, "structure_from_the_learned_potentials": {"cell_angstrom": [10.5, 10.5, 31.0], "elements": "O Si O Si O O O Si Si Si Si O O O O O O O Si O O O O O O O O Si Si O O O Si Si Si Si O O O O O Si O Si Si O O Si O O O Si Si Si O O Si O O O O O O O O O O Si Si O O Si O O O Hf Hf O O O O Hf Hf O O Hf O O O Hf Hf O Hf O O O O O O Hf Hf Hf O Hf Hf O O O O O O O O O Hf Hf Hf O O O O Hf Hf O O O Hf O O Hf O Hf Hf O Hf O O O O Hf O O O O Hg O Hg O O Hg Hg Hg O O O Hg O Hg Hg O O O O Hg Hg Hg Hg O", "tags": "000111001000100001110011001000101100001100001110000111111100111110111110122111221122221221111121112222111211111111122221222222111121212122122222111111111111111111111111", "positions_angstrom": [[5.39, 8.342, 6.087], [2.246, 3.444, 6.171], [2.34, 6.485, 8.155], [3.647, 8.563, 11.289], [9.214, 5.234, 10.974], [6.609, 1.243, 15.343], [1.194, 2.421, 5.453], [0.856, 8.887, 6.669], [7.948, 4.44, 10.328], [4.861, 2.137, 6.785], [2.404, 6.354, 6.526], [0.125, 1.775, 7.778], [9.78, 9.418, 10.53], [1.341, 10.381, 6.232], [5.27, 7.155, 8.402], [6.27, 3.005, 6.797], [5.158, 4.375, 8.646], [5.724, 2.297, 10.445], [2.201, 2.965, 11.236], [0.06, 2.971, 16.119], [3.773, 2.955, 5.878], [7.704, 4.504, 8.681], [7.338, 0.647, 18.014], [3.527, 7.39, 12.354], [3.962, 6.274, 6.157], [1.108, 8.76, 8.267], [2.57, 8.259, 10.152], [6.443, 4.4, 7.65], [5.823, 9.786, 6.7], [7.312, 9.922, 6.112], [6.933, 1.616, 12.707], [1.628, 7.661, 5.931], [6.436, 8.172, 14.133], [6.648, 5.594, 12.737], [0.986, 2.712, 8.758], [5.941, 8.342, 9.258], [6.418, 5.698, 6.658], [5.719, 9.681, 8.329], [2.148, 0.086, 14.254], [3.354, 10.022, 11.949], [4.353, 1.982, 8.336], [0.433, 1.247, 6.275], [5.031, 0.62, 6.227], [8.786, 10.09, 6.664], [3.131, 0.643, 13.1], [5.134, 8.548, 10.636], [2.464, 2.027, 12.507], [1.553, 7.498, 9.168], [9.752, 8.802, 6.401], [9.444, 0.815, 5.812], [1.853, 4.984, 5.836], [4.017, 6.553, 13.657], [0.251, 5.026, 10.546], [6.133, 0.812, 13.87], [9.763, 10.188, 14.405], [3.512, 3.566, 10.504], [7.083, 1.752, 11.108], [5.101, 5.409, 13.175], [0.121, 3.906, 9.405], [8.699, 10.322, 8.28], [7.53, 8.321, 9.573], [6.728, 5.123, 11.165], [7.025, 7.194, 12.946], [0.653, 6.516, 10.071], [1.561, 1.983, 10.081], [2.088, 3.343, 7.77], [1.257, 4.268, 11.6], [8.408, 9.71, 9.742], [4.669, 3.072, 9.504], [8.183, 2.875, 10.729], [6.32, 4.328, 17.934], [5.295, 6.881, 6.8], [5.98, 9.422, 19.952], [7.724, 0.582, 25.543], [7.395, 9.332, 23.729], [4.543, 5.848, 21.489], [7.223, 0.559, 20.059], [8.763, 7.572, 21.617], [10.164, 0.587, 25.492], [4.867, 9.338, 23.533], [7.633, 4.691, 13.672], [4.943, 6.011, 18.133], [1.033, 4.082, 24.018], [2.472, 4.081, 25.545], [4.914, 7.586, 25.491], [8.869, 5.832, 25.118], [8.49, 9.24, 19.747], [7.723, 4.082, 25.547], [2.146, 2.332, 23.73], [9.956, 2.363, 21.352], [7.226, 7.593, 20.066], [3.495, 0.599, 21.674], [7.21, 4.092, 20.138], [6.014, 0.569, 21.899], [2.473, 0.581, 25.544], [6.06, 4.082, 21.894], [0.788, 5.998, 19.881], [0.798, 0.566, 21.867], [7.396, 2.333, 23.731], [3.618, 5.831, 25.119], [3.619, 9.33, 25.118], [6.283, 4.083, 24.02], [3.7, 7.257, 17.068], [9.84, 5.795, 21.35], [9.821, 9.316, 21.386], [2.145, 9.332, 23.73], [3.248, 2.256, 19.827], [6.016, 7.588, 21.809], [8.759, 0.632, 21.449], [0.664, 4.054, 21.897], [0.63, 2.015, 19.732], [3.559, 4.14, 21.606], [3.436, 4.439, 17.397], [6.381, 7.378, 18.195], [4.61, 2.368, 21.416], [1.032, 0.582, 24.019], [8.869, 2.332, 25.12], [10.164, 4.087, 25.489], [10.118, 2.339, 23.534], [6.394, 9.718, 13.624], [7.724, 7.582, 25.544], [1.033, 7.582, 24.016], [8.869, 9.332, 25.119], [2.473, 7.58, 25.542], [10.117, 9.341, 23.533], [10.117, 5.841, 23.533], [4.646, 9.367, 21.44], [10.423, 6.447, 15.935], [3.221, 9.297, 19.91], [2.052, 7.624, 20.345], [2.146, 5.83, 23.73], [2.077, 0.577, 20.19], [6.283, 7.582, 24.018], [3.433, 7.592, 21.827], [6.282, 0.581, 24.018], [8.707, 4.028, 21.555], [7.396, 5.831, 23.732], [10.164, 7.587, 25.489], [0.757, 7.63, 21.909], [3.618, 2.331, 25.12], [4.868, 2.338, 23.536], [4.913, 4.086, 25.491], [4.914, 0.584, 25.49], [4.867, 5.841, 23.535], [1.999, 4.148, 19.864], [5.872, 5.707, 19.991], [9.566, 2.548, 17.808], [4.55, 1.102, 13.711], [6.041, 2.309, 19.987], [10.11, 9.719, 17.808], [9.046, 5.494, 14.808], [10.173, 8.404, 15.306], [4.941, 7.647, 14.502], [8.551, 2.498, 19.576], [3.51, 6.294, 19.634], [3.227, 9.182, 17.279], [0.729, 9.287, 19.872], [7.248, 9.532, 16.832], [9.785, 9.81, 12.467], [8.392, 5.829, 19.825], [2.748, 5.918, 14.317], [2.399, 0.495, 17.804], [7.512, 0.303, 10.549], [3.068, 2.424, 17.41], [0.957, 1.421, 15.207], [6.418, 2.77, 16.67], [1.973, 5.64, 16.31], [7.442, 8.065, 15.402]]}, "structure_after_r2SCAN": {"cell_angstrom": [10.5, 10.5, 31.0], "elements": "O Si O Si O O O Si Si Si Si O O O O O O O Si O O O O O O O O Si Si O O O Si Si Si Si O O O O O Si O Si Si O O Si O O O Si Si Si O O Si O O O O O O O O O O Si Si O O Si O O O Hf Hf O O O O Hf Hf O O Hf O O O Hf Hf O Hf O O O O O O Hf Hf Hf O Hf Hf O O O O O O O O O Hf Hf Hf O O O O Hf Hf O O O Hf O O Hf O Hf Hf O Hf O O O O Hf O O O O Hg O Hg O O Hg Hg Hg O O O Hg O Hg Hg O O O O Hg Hg Hg Hg O", "tags": "000111001000100001110011001000101100001100001110000111111100111110111110122111221122221221111121112222111211111111122221222222111121212122122222111111111111111111111111", "positions_angstrom": [[5.39, 8.342, 6.087], [2.246, 3.444, 6.171], [2.34, 6.485, 8.155], [3.649, 8.647, 11.206], [9.166, 5.192, 10.978], [6.742, 0.845, 15.307], [1.194, 2.421, 5.453], [0.856, 8.887, 6.669], [7.91, 4.375, 10.324], [4.861, 2.137, 6.785], [2.404, 6.354, 6.526], [0.125, 1.775, 7.778], [9.718, 9.447, 10.622], [1.341, 10.381, 6.232], [5.27, 7.155, 8.402], [6.27, 3.005, 6.797], [5.158, 4.375, 8.646], [5.663, 2.284, 10.488], [2.222, 3.021, 11.222], [0.237, 2.82, 16.086], [3.773, 2.955, 5.878], [7.704, 4.504, 8.681], [8.116, -0.066, 17.868], [3.408, 7.547, 12.324], [3.962, 6.274, 6.157], [1.108, 8.76, 8.267], [2.584, 8.281, 10.094], [6.443, 4.4, 7.65], [5.823, 9.786, 6.7], [7.312, 9.922, 6.112], [6.933, 1.542, 12.696], [1.628, 7.661, 5.931], [6.44, 8.017, 13.94], [6.436, 5.445, 12.706], [0.986, 2.712, 8.758], [5.941, 8.342, 9.258], [6.418, 5.698, 6.658], [5.719, 9.681, 8.329], [2.108, 0.01, 13.964], [3.428, 10.173, 11.718], [4.353, 1.982, 8.336], [0.433, 1.247, 6.275], [5.031, 0.62, 6.227], [8.786, 10.09, 6.664], [3.2, 0.664, 12.969], [5.154, 8.529, 10.643], [2.636, 2.138, 12.505], [1.553, 7.498, 9.168], [9.752, 8.802, 6.401], [9.444, 0.815, 5.812], [1.853, 4.984, 5.836], [3.89, 6.69, 13.593], [0.216, 5.03, 10.543], [6.202, 0.612, 13.802], [10.01, 9.601, 14.611], [3.494, 3.641, 10.452], [7.041, 1.706, 11.086], [4.852, 5.426, 13.132], [0.121, 3.906, 9.405], [8.699, 10.322, 8.28], [7.535, 8.302, 9.555], [6.623, 4.923, 11.169], [6.883, 7.022, 12.736], [0.621, 6.526, 10.067], [1.568, 2.009, 10.104], [2.088, 3.343, 7.77], [1.238, 4.29, 11.609], [8.386, 9.705, 9.746], [4.66, 3.077, 9.497], [8.163, 2.808, 10.699], [6.588, 3.825, 17.878], [5.295, 6.881, 6.8], [6.067, 8.887, 19.768], [7.878, -0.043, 25.432], [7.55, 8.707, 23.618], [4.675, 5.23, 21.396], [7.34, -0.049, 20.067], [8.917, 6.911, 21.568], [10.319, -0.038, 25.381], [5.021, 8.713, 23.422], [7.3, 4.559, 13.759], [5.172, 5.448, 18.022], [1.187, 3.457, 23.907], [2.627, 3.456, 25.434], [5.068, 6.962, 25.38], [9.024, 5.207, 25.007], [8.572, 8.614, 19.794], [7.878, 3.457, 25.436], [2.3, 1.707, 23.62], [10.105, 1.746, 21.254], [7.386, 6.95, 20.007], [3.685, 0.018, 21.514], [7.352, 3.498, 20.056], [6.198, -0.062, 21.783], [2.628, -0.044, 25.433], [6.193, 3.44, 21.767], [0.946, 5.331, 19.787], [0.962, -0.112, 21.734], [7.55, 1.708, 23.62], [3.772, 5.206, 25.008], [3.773, 8.705, 25.007], [6.437, 3.458, 23.909], [4.029, 6.665, 16.892], [9.986, 5.149, 21.27], [9.962, 8.664, 21.343], [2.3, 8.707, 23.619], [3.282, 1.736, 19.722], [6.154, 7.024, 21.688], [8.893, 0.043, 21.372], [0.812, 3.386, 21.751], [0.642, 1.175, 19.534], [3.688, 3.546, 21.509], [3.804, 3.781, 17.052], [6.62, 6.795, 18.101], [4.735, 1.807, 21.317], [1.186, -0.043, 23.908], [9.024, 1.708, 25.009], [10.319, 3.462, 25.378], [10.273, 1.714, 23.423], [6.566, 9.561, 13.461], [7.878, 6.957, 25.433], [1.188, 6.957, 23.905], [9.023, 8.707, 25.008], [2.628, 6.956, 25.432], [10.272, 8.716, 23.422], [10.271, 5.216, 23.422], [4.789, 8.747, 21.322], [10.514, 5.819, 15.824], [3.316, 8.677, 19.812], [2.221, 6.977, 20.184], [2.3, 5.206, 23.619], [2.243, -0.035, 20.081], [6.437, 6.957, 23.908], [3.564, 6.955, 21.682], [6.437, -0.044, 23.907], [8.84, 3.402, 21.479], [7.55, 5.206, 23.621], [10.319, 6.962, 25.378], [0.914, 7.079, 21.73], [3.773, 1.706, 25.009], [5.022, 1.713, 23.425], [5.068, 3.461, 25.38], [5.068, -0.041, 25.38], [5.021, 5.216, 23.424], [2.098, 3.535, 19.7], [6.032, 5.129, 19.91], [9.7, 2.34, 17.736], [4.606, 0.896, 13.749], [6.152, 1.665, 19.825], [10.158, 9.898, 18.256], [8.917, 5.163, 14.778], [10.466, 7.749, 15.246], [4.901, 7.73, 14.381], [8.68, 1.956, 19.455], [3.666, 5.674, 19.466], [3.491, 8.553, 17.175], [0.807, 8.693, 19.582], [7.605, 8.903, 16.686], [9.842, 9.484, 12.611], [8.556, 5.206, 19.742], [2.532, 6.294, 14.319], [2.736, -0.11, 17.666], [7.422, 0.266, 10.503], [3.296, 1.827, 17.278], [1.035, 1.275, 15.094], [6.569, 2.406, 16.511], [2.394, 4.957, 15.902], [7.44, 7.62, 15.151]]}, "run_times": ["melt and quench of 2 cells with the learned potential PET-MAD, 64 runs (168 atoms): 2,185 to 7,542 s each on 4 vCPUs (AMD EPYC, Intel Xeon).", "r²SCAN relaxation, 117 runs (168 atoms): 182 to 1,627 s each on 16 vCPUs (AMD EPYC, Intel Xeon).", "HSE06 single point, 3 runs (168 atoms): 560 to 1,955 s each on 16 vCPUs (AMD EPYC, Intel Xeon)."]}